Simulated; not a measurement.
{"formula": "K2Hg3F8", "space_group": "C2/m", "property": "relaxed structure and formation energy", "method": {"name": "r²SCAN", "program": "our DFT code", "known_error": "On oxides and halides in our tests, it missed measured formation enthalpies by 0.07 eV per atom and volumes by 1% on average. Its competing phases and elements may have used any of our builds. Put on one zero, their energies agreed within 0.13 meV per atom in nine of ten, but about one magnetic run in fifty ended in another state."}, "notes": ["A learned potential took the relaxation's first steps, and DFT finished it. No distortion of lower symmetry was looked for, except any that an order of spins or orbitals brings, so the crystal may be unstable against one.", "The values with spin–orbit coupling rest on a further run, with no atom moved. All the others leave it out. In our tests on six compounds, our DFT code and VASP differed by 0.01 eV per atom on average in the coupling's effect on the formation energy.", "The hull is built from a list of measured and predicted phases of these elements, in the same method. Most of those were relaxed by a learned potential and then loosely by DFT, which in a few left the potential's cell as it was.", "A label such as Hg1 counts that element's sites, in the structure's order.", "The formation energy is relative to bcc K, solid Hg and F₂ molecules.", "Our list of phases has no other structure of this formula, so none was compared.", "The gap of a halide in r²SCAN is typically 25 to 35% too narrow, by our tests.", "With spin–orbit coupling a gap in r²SCAN is usually too narrow, so it needn't be nearer the real one than the gap without."], "values": {"formation_energy_eV_per_atom": -2.014, "energy_above_hull_meV_per_atom": 33, "cohesive_energy_eV_per_atom": 2.79, "band_gap_eV": 2.46, "gap_is_direct": false, "least_direct_gap_eV": 2.54, "density_g_per_cm3": 5.51, "volume_Å3_per_atom": 19.3, "magnetic_order": "none", "formation_energy_with_spin_orbit_eV_per_atom": -2.0, "band_gap_with_spin_orbit_eV": 2.35, "least_direct_gap_with_spin_orbit_eV": 2.42, "dimensions_of_bonding": 3, "is_polar": false, "nearest_neighbours_Å": {"Hg–F": 2.27, "K–F": 2.61}, "neighbours": {"K": "6 F at 2.61 to 2.74 Å [distorted KF₆ trigonal prism]", "Hg1": "6 F (4 at 2.28 and 2 at 2.40 Å) [HgF₆ octahedron, angles 81 to 99°]", "Hg2": "6 F (2 at 2.27, 2 at 2.30 and 2 at 2.37 Å) [HgF₆ octahedron, angles 77 to 101°]", "F1": "3 Hg (2 at 2.37 and 1 at 2.40 Å) and 1 K at 2.72 Å", "F2": "2 Hg at 2.27 Å (100° apart) and 1 K at 2.61 Å", "F3": "2 Hg at 2.28 and 2.30 Å (101° apart) and 2 K at 2.63 and 2.74 Å"}, "shortest_distances_of_other_pairs_Å": {"Hg–Hg": 3.48, "K–Hg": 3.85}, "lowest_mixture_of_other_formulas": [{"formula": "KHgF3", "space_group": "Pmma", "share_of_atoms": 0.769, "formation_energy_eV_per_atom": -2.177, "structure_is_from": "Alexandria"}, {"formula": "HgF2", "space_group": "Fm-3m", "share_of_atoms": 0.231, "formation_energy_eV_per_atom": -1.614, "structure_is_from": "the Materials Project"}], "energy_above_that_mixture_meV_per_atom": 33}, "structure": {"cell": {"a": 12.489, "b": 7.181, "c": 6.011, "beta": 111.45}, "sites": [["K", "4i", 0.2816, 0, 0.8475], ["Hg", "2a", 0, 0, 0], ["Hg", "4h", 0, 0.258, 0.5], ["F", "4i", 0.1002, 0, 0.4249], ["F", "4i", 0.3973, 0, 0.5636], ["F", "8j", 0.1099, 0.212, 0.8977]], "relaxed_in": "r²SCAN", "before_relaxation": {"source": "a calculated one from the Alexandria database", "space_group": "C2/m", "cell": {"a": 12.658, "b": 7.285, "c": 6.141, "beta": 111.31}, "sites": [["K", "4i", 0.2829, 0, 0.8469], ["Hg", "2a", 0, 0, 0], ["Hg", "4h", 0, 0.2576, 0.5], ["F", "4i", 0.1009, 0, 0.4237], ["F", "4i", 0.3967, 0, 0.5627], ["F", "8j", 0.1093, 0.2129, 0.8969]]}}, "notes_on_the_results": {"notes": ["Through its 6 F, each Hg shares edges with 4 Hg. That count leaves out K.", "No moments survive from a start with parallel spins.", "The band gap is indirect, from the zone-boundary point k = (0, 0, 0.5) to Γ. The least direct gap lies at Γ. Here k is in the reciprocal axes of the conventional cell."]}, "run_times": {"relaxation_and_ground_state": ["The learned potential PET-MAD, first guess at the structure, which DFT may not use (13 atoms): 10 s on 4 vCPUs (AMD EPYC).", "Our DFT code, r²SCAN single point, 3 runs (13 atoms): from 7 s (30 k-points) to 14 s (48 k-points, spin-polarised) on 4 vCPUs, summing to 32 s.", "Our DFT code, r²SCAN relaxation (13 atoms, 48 k-points, 5 steps): 12 s on 4 vCPUs (Intel Xeon 6975P-C).", "Our DFT code, r²SCAN single point with band energies, 2 runs (13 atoms, 48 k-points): 8 s (bands at 10 k-points) and 23 s (bands at 83 k-points) on 4 vCPUs (Intel Xeon).", "Our DFT code, r²SCAN+SOC single point with band energies, 2 runs (13 atoms, 30 k-points): 28 s (with a search for the band edges over many further k-points) and 30 s (bands at 12 k-points) on 4 vCPUs (Intel Xeon).", "Together these used 9.5 vCPU-minutes."]}}